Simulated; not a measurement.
{"formula": "LaCo6Ga6", "space_group": "Immm", "property": "relaxed structure and formation energy", "method": {"name": "r²SCAN", "program": "dft", "known_error": "On magnetic metals in our tests, it missed measured formation enthalpies by 0.08 eV per atom and volumes by 2% on average. Its competing phases and elements may have used any of our builds. Put on one zero, their energies agreed within 0.13 meV per atom in nine of ten, but about one magnetic run in fifty ended in another state."}, "notes": ["A learned potential took the relaxation's first steps, and DFT finished it. No distortion of lower symmetry was looked for, except any that an order of spins or orbitals brings, so the crystal may be unstable against one.", "The hull is built from a list of measured and predicted phases of these elements, in the same method. Most of those were relaxed by a learned potential and then loosely by DFT, which in a few left the potential's cell as it was.", "In our tests the cohesive energies of 22 transition metals missed by 0.4 eV per atom on average, and a compound carries its elements' errors in proportion.", "The states at the Fermi level are averaged over about 0.1 eV.", "A label such as Co1 counts that element's sites, in the structure's order.", "The formation energy is relative to double hcp La, ferromagnetic fcc Co (lower in r²SCAN than its usual form) and α-Ga.", "Our list of phases has no other structure of this formula, so none was compared.", "r²SCAN puts the magnetic metals Cr, Fe and Co too low in energy beside many of their compounds, so one that has been made can seem unstable, most of all where that element is among its competing phases. In our tests, the formation energies of CoSb, Co₂P, Zr₂Co, HfCo₂, FeGe, FeSi and Cr₃Si lay about 0.1 to 0.2 eV per atom above measured ones, but those of Pt's alloys with Cr or Fe (CrPt₃, FePt, FePt₃ and Fe₃Pt) lay about as far below.", "r²SCAN can give a metal moments that are too large, or that the real one lacks, and can choose the wrong order."], "structure": {"cell": {"a": 4.977, "b": 8.683, "c": 8.653}, "sites": [["La", "2a", 0, 0, 0], ["Co", "4j", 0.5, 0, 0.2421], ["Co", "8k", 0.25, 0.25, 0.25], ["Ga", "4g", 0, 0.3513, 0], ["Ga", "4h", 0, 0.2923, 0.5], ["Ga", "4i", 0, 0, 0.3468]], "relaxed_in": "r²SCAN", "before_relaxation": {"source": "a guess, made by putting other elements into another crystal's structure, and relaxing or resizing it with learned potentials", "space_group": "Immm", "cell": {"a": 4.968, "b": 8.647, "c": 8.678}, "sites": [["La", "2a", 0, 0, 0], ["Co", "4j", 0.5, 0, 0.2412], ["Co", "8k", 0.25, 0.25, 0.25], ["Ga", "4g", 0, 0.3509, 0], ["Ga", "4h", 0, 0.2938, 0.5], ["Ga", "4i", 0, 0, 0.3454]]}}, "values": {"formation_energy_eV_per_atom": -0.271, "energy_above_hull_meV_per_atom": 34, "cohesive_energy_eV_per_atom": 4.07, "band_gap_eV": 0.0, "states_at_fermi_level_per_eV_per_atom": 0.42, "unenhanced_sommerfeld_coefficient_mJ_per_K2_per_mol_of_atoms": 0.99, "density_g_per_cm3": 8.09, "volume_Å3_per_atom": 14.38, "magnetic_order": "ferromagnetic", "kind_of_order_is_decided_in_this_method": true, "net_moment_μB_per_formula_unit": 10.24, "dimensions_of_bonding": 3, "is_polar": false, "nearest_neighbours_Å": {"Co–Co": 2.49, "Co–Ga": 2.52, "La–Ga": 3.0}, "neighbours": {"La": "8 Ga (2 at 3.00, 2 at 3.05 and 4 at 3.07 Å) and 12 Co (4 at 3.25 and 8 at 3.31 Å)", "Co1": "4 Co at 2.50 Å, 6 Ga (2 at 2.58, 2 at 2.65 and 2 at 2.76 Å) and 2 La at 3.25 Å [distorted icosahedron]", "Co2": "4 Co (2 at 2.49 and 2 at 2.50 Å), 6 Ga (2 at 2.52, 2 at 2.64 and 2 at 2.65 Å) and 2 La at 3.31 Å [icosahedron]", "Ga1": "6 Co (2 at 2.58 and 4 at 2.65 Å), 7 Ga (1 at 2.58, 2 at 2.78 and 4 at 3.10 Å) and 1 La at 3.05 Å", "Ga2": "6 Co (4 at 2.52 and 2 at 2.76 Å), 4 Ga (2 at 2.78 and 2 at 2.86 Å) and 2 La at 3.07 Å", "Ga3": "6 Co (4 at 2.64 and 2 at 2.65 Å), 7 Ga (1 at 2.65, 2 at 2.86 and 4 at 3.10 Å) and 1 La at 3.00 Å"}, "lowest_mixture_of_other_formulas": [{"formula": "CoGa", "space_group": "Pm-3m", "share_of_atoms": 0.615, "formation_energy_eV_per_atom": -0.189, "structure_is_from": "the Materials Project"}, {"formula": "LaGa2", "space_group": "P6/mmm", "share_of_atoms": 0.231, "formation_energy_eV_per_atom": -0.819, "structure_is_from": "the Materials Project"}, {"formula": "Co", "share_of_atoms": 0.154}], "energy_above_that_mixture_meV_per_atom": 34}, "notes_on_the_results": {"notes": ["The relaxed crystal is itself among the listed phases, one built by analogy with a form of YCo₆Ga₆."]}, "run_times": {"relaxation_and_ground_state": ["The learned potential PET-OMat, first guess at the structure, which DFT may not use (13 atoms): 12 s on 4 vCPUs (AMD EPYC).", "r²SCAN single point, 4 runs (13 atoms): from 18 s (160 k-points, light settings) to 39 s (160 k-points, spin-polarised, light settings) on 4 vCPUs (Intel Xeon), summing to 1.9 min.", "r²SCAN single point, 14 runs (spin-polarised): from 9 s (13 atoms, 160 k-points, light settings) to 81 s (26 atoms, 224 k-points) on 16 vCPUs, summing to 7.6 min.", "r²SCAN relaxation, 5 runs (spin-polarised): from 16 s (13 atoms, 256 k-points, 6 steps) to 93 s (26 atoms, 250 k-points, 5 steps) on 16 vCPUs, summing to 4.4 min.", "r²SCAN single point with band energies (13 atoms, 500 k-points, bands at 228 k-points, spin-polarised): 20 s on 16 vCPUs (AMD EPYC).", "Together these used 3.4 vCPU-hours."]}}